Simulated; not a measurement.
{"formula": "WB4", "space_group": "P6_3/mmc", "property": "a first look at the mean thermal expansion and, from orthorhombic up, each axis's", "method": {"name": "quasi-harmonic phonons in a learned potential, starting from the crystal as relaxed in r²SCAN", "program": "the learned potential PET-MAD", "settings": {"potential": "PET-MAD"}, "run_in": "PET-MAD", "by_quantity": ["bulk modulus: PET-MAD, Reuss's bound at 300 K, on a structure that the potential relaxed and DFT didn't", "Grüneisen parameter: PET-MAD, quasi-harmonic to first order, on a structure that the potential relaxed and DFT didn't, at 300 K", "heat capacity: PET-MAD, quasi-harmonic to first order, at constant pressure, on a structure that the potential relaxed and DFT didn't, at 300 K", "linear thermal expansion: PET-MAD, quasi-harmonic to first order, on a structure that the potential relaxed and DFT didn't, at 300 K; a mean over directions", "mean linear thermal expansion: PET-MAD, quasi-harmonic to first order, on a structure that the potential relaxed and DFT didn't; a mean over directions"], "in_general": "The potential, not DFT, relaxes the crystal, whose phonons are calculated with it pulled and pushed. Grüneisen's relation gives the expansion, at the volume of 0 K. A potential's phonons can change erratically with strain. Which axis expands most is often wrong. The potential gives the forces and stresses. Our own scripts relax the crystal and take its compliance and force constants by finite differences, phonopy interpolates those, and the scripts sum over the modes.", "caveats": ["This first-order formula was chosen here over the full quasi-harmonic one because it matched measured expansions better, and this crystal may have been among those compared.", "Two compounds called WB₄ have this group. This is the stoichiometric one, made under high pressure, and a model of the usual one, which is about WB₄.₂, is calculated apart."]}, "notes": ["Thermal expansion, quasi-harmonic to first order, in the learned potential PET-MAD, which learned r²SCAN. The potential itself relaxed the crystal, to 8.23 Å³ per atom, and every value here is for that structure, which DFT didn't relax. The phonons are on a dense mesh, with the crystal pulled and pushed a little. The axes are those of its cell in P6_3/mmc, with a = 2.94 and c = 10.96 Å. The values along them are very unsure: the length of our pulls alone can part two equivalent directions by 10 × 10⁻⁶/K, as it did when hcp Zr was treated as orthorhombic. It leaves out electrons, spins, defects, melting and other changes of phase, and any anharmonicity beyond the modes' shift with strain."], "values": {"mean_linear_thermal_expansion_at_300_K_by_a_learned_potential_in_10⁻⁶/K": 4.9, "mean_linear_thermal_expansion_from_300_to_1000_K_by_a_learned_potential_in_10⁻⁶/K": 6.9, "mean_Grüneisen_parameter_at_300_K_by_a_learned_potential": 1.38, "thermal_pressure_coefficient_at_300_K_by_a_learned_potential_in_MPa/K": 4.18, "Reuss_bulk_modulus_at_300_K_by_a_learned_potential_in_GPa": "284.8 (and 293.4 at 0 K without vibrations)", "heat_capacity_at_constant_pressure_at_300_K_by_a_learned_potential_in_J/(K·mol_of_atoms)": 15.2, "thermal_expansion_along_a_at_300_K_by_a_learned_potential_in_10⁻⁶/K": 5.2, "thermal_expansion_along_b_at_300_K_by_a_learned_potential_in_10⁻⁶/K": 5.2, "thermal_expansion_along_c_at_300_K_by_a_learned_potential_in_10⁻⁶/K": 4.2}, "structure": {"cell": {"a": 2.951, "c": 10.953}, "sites": [["W", "2c", "1/3", "2/3", 0.25], ["B", "4f", "1/3", "2/3", 0.0458], ["B", "4f", "1/3", "2/3", 0.6112]], "relaxed_in": "r²SCAN", "starting_structure": "a calculated one from the Open Quantum Materials Database"}, "notes_on_the_results": {"notes": ["At 300 K the mean linear coefficient is 4.9 × 10⁻⁶/K: 5.2 across c and 4.2 along c. The mean coefficient is 1.2 at 100 K, 3.2 at 200 K, 5.9 at 400 K, 6.6 at 500 K, 7.3 at 700 K, 7.7 at 1000 K and 7.8 at 1300 K, and averages 6.9 from 300 to 1000 K. The modes and the stiffness are kept as at 0 K, so a real crystal's coefficient usually rises further when hot.", "At 300 K the coefficient is the mean Grüneisen parameter, 1.38, times the heat capacity, 3.03 J/(K cm³), over three times the bulk modulus, 286.4 GPa by Reuss's bound, all at the volume that zero-point motion gives at 0 K. The first two multiply to the thermal pressure coefficient, by which the pressure rises at fixed volume: 4.18 MPa/K.", "The lowest third of the modes, at 265 cm⁻¹ on average and with 59% of their kinetic energy on W, have a Grüneisen parameter of 1.34, and add 2.2 × 10⁻⁶/K to the mean coefficient. For the middle third (548 cm⁻¹, 99% on B) those are 1.40 and 1.6, and for the highest (752 cm⁻¹, 100% on B) 1.45 and 1.1.", "If the cell were held, the thermal pressure would grow by 3.97 across c and 4.88 along c, in MPa/K. The compliances that turn that into strain, at the volume of 0 K, are S₁₁ + S₁₂ = 1.50, S₁₃ = −0.16 and S₃₃ = 1.13 per TPa.", "Zero-point motion changes the static crystal's volume by +0.92%, and warming to 300 K by a further +0.20%. That takes the bulk modulus from the static crystal's 293.4 GPa to 284.8. The heat capacity at 300 K is 15.1 J/(K·mol of atoms) at constant volume, and 15.2 at constant pressure."], "on_the_method": {"caveats": ["The phonons are on a dense mesh, with the crystal pulled and pushed a little. The axes are those of its cell in P6_3/mmc, with a = 2.94 and c = 10.96 Å. The values along them are very unsure: the length of our pulls alone can part two equivalent directions by 10 × 10⁻⁶/K, as it did when hcp Zr was treated as orthorhombic. It leaves out electrons, spins, defects, melting and other changes of phase, and any anharmonicity beyond the modes' shift with strain."]}}, "run_times": {"this_calculation": ["The learned potential PET-MAD, relaxation (10 atoms): 10 s on 4 vCPUs (AMD EPYC).", "The learned potential PET-MAD, relaxation, and quasi-harmonic phonons in supercells (10-atom unit cell): 3.7 min on 4 vCPUs (AMD EPYC).", "Together these used 15 vCPU-minutes."]}}